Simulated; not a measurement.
{"material": "amorphous La₃₆Ti₃₅Al₂₉ oxide", "family": "amorphous high-κ oxides", "design": {"base": "Al", "second": "Ti", "second_percent": 35, "third": "La", "third_percent": 36, "fourth": null, "fourth_percent": 0, "nitrogen": 0}, "nominal_atomic_percent": {"Al": 10.84, "La": 13.46, "O": 62.62, "Ti": 13.08}, "method": "The learned potential PET-MAD-S 1.6 cooled 6 melts of about 99 atoms (starting temperature 3500 to 4100 K) at 76 to 90 K/ps, with its pressure corrected to DFT's, to 45% of their starting temperature, and then to 300 K in a few ps. r²SCAN+rVV10 then relaxed each glass's atoms and volume at 0 K. Springs kept the hot anions from pairing. So fast a quench leaves more disorder than a real glass has, and the composition may really crystallise or unmix. VASP then calculated the cells in r²SCAN+rVV10 at one k-point, without spin. A cell counts as relaxed if no force is over 0.15 eV/Å. A learned potential proposes how the ions follow a strain or a field, and directions in which it slides are pinned. That can leave one cell's modulus a fifth too high. The moduli are Voigt's averages, an upper bound. Neighbours are counted within 1.32 times the cation's usual distance to its three nearest anions, and their means are over the cations. The mean bond length averages each kind of bond's median. The formation energy is from the elements' crystals and molecules, whose runs had their own cutoff and k-meshes, with no correction. The electrons' responses are plain r²SCAN's. The spectrum is of independent electrons on a finer mesh, with the empty bands raised by HSE06's shift. Tauc's line is fitted where α is 30,000 to 200,000 per cm, and no gap is given where it ends well below the cells' lowest transitions. The index is at 633 nm, from ε∞ in a finite field, with that spectrum's dispersion.", "check_against_measurements": {"summary": "Against measurements on dense films and bulk glasses of oxides and oxynitrides, this method's mean error, and its root-mean-square error in a change, were: density 1% low and 5% (45 cases); Young's modulus 18% low and 21% (29 cases); index 1% high and 3% (34 cases); dielectric constant κ 3% low and 37% (76 cases); Tauc gap 13% low and 23% (31 cases, and 1 with no value). Over amorphous materials of all sorts, they were 1% high and 2% for 50 bond lengths, and 1% high and 13% for 53 coordination numbers. No formation energy or thermal conductivity was compared.", "properties": {"density": {"bar": "met", "least_change_taken_as_resolved": "12%"}, "Young's modulus": {"bar": "missed, with an error in a change of 21% (23% among films), against a bar of 11% and 64% for predicting no change", "least_change_taken_as_resolved": "26%"}, "refractive index": {"bar": "missed, with an error in a change of 4.1% among films, against a bar of 3.5% and 19% for predicting no change", "least_change_taken_as_resolved": "7%"}, "dielectric constant κ": {"bar": "missed, with an error in a change of 37% (45% among films), against a bar of 15% and 90% for predicting no change", "least_change_taken_as_resolved": "57%"}, "Tauc gap": {"bar": "missed, with an error in a change of 23%, against a bar of 9% and 39% for predicting no change", "least_change_taken_as_resolved": "26%"}, "mean bond length": {"bar": "missed, with an error in a change of 2.7% among films, against a bar of 2% and 22% for predicting no change", "least_change_taken_as_resolved": "4%"}, "mean coordination number": {"bar": "missed, with an error in a change of 13% (15% among films), against a bar of 10% and 69% for predicting no change", "least_change_taken_as_resolved": "17%"}}}, "known_limit": "In the comparison with measurements, five of nine films with much La or Zr had a calculated κ of 1.6 to 1.8 times the measured one, though two of LaLuO₃ had a third too little. So a rise in κ that comes from adding either may not be real.", "density_g_per_cm3": {"mean": 4.751, "standard_error": 0.036, "cells": 6}, "youngs_modulus_gpa": {"mean": 103.3, "standard_error": 7.224, "cells": 6}, "refractive_index": {"mean": 2.042, "standard_error": 0.009, "cells": 4}, "static_dielectric_constant": {"mean": 18.856, "standard_error": 0.929, "cells": 4}, "tauc_gap_ev": {"mean": 4.56, "standard_error": 0.061, "cells": 4}, "mean_coordination": {"mean": 5.82, "standard_error": 0.073, "cells": 6}, "mean_bond_length_angstrom": {"mean": 2.171, "standard_error": 0.004, "cells": 6}, "formation_energy_ev_per_atom": {"mean": -3.495, "standard_error": 0.007, "cells": 6}, "reuss_lower_bound_on_youngs_modulus_gpa": 95.497, "neighbours": {"Al": {"O": {"number": 4.359, "median_distance_angstrom": 1.782}}, "La": {"O": {"number": 7.588, "median_distance_angstrom": 2.521}}, "O": {"Al": {"number": 0.75, "median_distance_angstrom": 1.782}, "La": {"number": 1.632, "median_distance_angstrom": 2.521}, "Ti": {"number": 1.091, "median_distance_angstrom": 1.914}}, "Ti": {"O": {"number": 5.205, "median_distance_angstrom": 1.914}}}, "spectrum": {"note": "Near and below the gap it includes the defect states that so fast a quench leaves.", "photon_energy_ev": [3.6, 4.1, 4.6, 5.1, 5.6, 6.1, 6.6, 7.1, 7.6], "epsilon_2": [0.0, 0.0, 0.052, 0.548, 1.83, 3.01, 3.273, 3.656, 4.186]}, "notes_on_the_results": {"remarks": ["HSE06's highest filled and lowest empty levels at Γ, which may be a defect's, lie 4.63, 4.73, 4.20, 4.32 eV apart in the cells. It puts the six levels on each side of the gap 1.23 eV further apart, on average, than r²SCAN does.", "Tauc's line is fitted to the cells' mean r²SCAN spectrum of independent electrons, raised by that much, where α is 30,000 to 200,000 cm⁻¹. α first reaches 10,000 cm⁻¹ at 4.75 eV and 100,000 cm⁻¹ at 5.30 eV.", "The cells' own indices are 2.045, 2.016, 2.053, 2.052, and those cells' mean density is 4.768 g/cm³."]}, "run_times": ["melt and quench on the learned potential PET-MAD-S 1.6 (with VASP's single points, to correct its pressure), 6 runs (99 atoms): 4,095 to 9,598 s each on 4 vCPUs (AMD EPYC, Intel Xeon).", "r²SCAN+rVV10 relaxation in VASP, 6 runs (99 atoms): 431 to 2,386 s each on 16 vCPUs (AMD EPYC, Intel Xeon).", "r²SCAN response to a field in VASP, 4 runs (99 atoms): 2,278 to 3,212 s each on 16 vCPUs (AMD EPYC).", "r²SCAN+rVV10 force constants in VASP, 4 runs (99 atoms): 881 to 1,585 s each on 16 vCPUs (AMD EPYC).", "r²SCAN+rVV10 elastic constants in VASP, 6 runs (99 atoms): 1,432 to 3,209 s each on 16 vCPUs (AMD EPYC, Intel Xeon).", "HSE06 levels in VASP, 4 runs (99 atoms): 334 to 577 s each on 16 vCPUs (AMD EPYC).", "r²SCAN optical spectrum in VASP, 4 runs (99 atoms): 948 to 1,152 s each on 16 vCPUs (AMD EPYC, Intel Xeon)."]}